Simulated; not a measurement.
{"formula": "GaMo4Se8", "space_group": "F-43m", "property": "surface energy and band edges", "of": {"face": "(1 0 0)", "termination": "4 Se, with 2 Mo at 0.39 Å beneath it as cut"}, "method": {"name": "r²SCAN on a slab, with HSE06 for the band edges that are marked so", "program": "dft", "known_error": "Magnets with a gap are untested, and on ten faces of other crystals ionisation energies were on average 0.8 eV too low in r²SCAN and 0.4 eV off in HSE06, and up to 1.7 and 1.1 too low."}, "notes": ["Those differ slightly, which adds to the error of any difference between the runs, and can by itself fail a check.", "The slab was started in the crystal's magnetic order, and no other was tried at the face.", "The cut breaks 7.6 Mo–Se (2.75 to 2.79 Å) bonds per nm², for the two new faces together.", "The slab's atoms weren't shaken in DFT, so any distortion that orders the orbitals at the face may have been missed. In our tests with a U on six faces whose ions have a choice of orbitals, shaking lowered two surface energies, by 12 and 23%.", "The slab is bare and stoichiometric. A learned potential (PET-OMat) chose its cut and starting positions, from which r²SCAN relaxed it, with its middle held. A reconstruction may have been missed.", "The remaining notes are on the crystal's structure and ground state.", "r²SCAN can choose the wrong magnetic order, or give one to a crystal that really has none."], "caution": "The crystal's structure or ground state is in some doubt; see the notes after the results.", "structure": {"cell": {"a": 10.252}, "sites": [["Ga", "4a", 0, 0, 0], ["Mo", "16e", 0.4007, 0.4007, 0.4007], ["Se", "16e", 0.1361, 0.1361, 0.1361], ["Se", "16e", 0.6352, 0.6352, 0.6352]], "relaxed_in": "r²SCAN", "starting_structure": "a measured one from the Crystallography Open Database", "slab": {"atoms": 39, "thickness_A": 15.4, "surface_cell": {"a": 7.25, "b": 7.25, "gamma": 90.1}}}, "values": {"surface_energy_J_per_m2": 0.38, "ionisation_energy_eV": 5.21, "electron_affinity_eV": 4.92, "ionisation_energy_hse06_eV": 5.53, "electron_affinity_hse06_eV": 4.63, "tensile_surface_stress_averaged_over_directions_N_per_m": 1.0, "outer_atoms_move_out_from_slab_middle_A": {"Se": 0.02}}, "ground_state": {"method": "r²SCAN", "program": "dft", "energy_above_hull_meV_per_atom": 15, "magnetic_order": "ferromagnetic", "kind_of_order_is_decided_in_this_method": false}, "notes_on_the_results": {"notes": ["The remaining notes are on the crystal's structure and ground state.", "The magnetic order is undecided, since the lowest states are too close to rank with confidence.", "A distortion to a lower symmetry strains the crystal by up to 0.9% and shifts atoms by up to 0.05 Å, which is averaged out in the structure that is given.", "In r²SCAN, a gap as narrow as this crystal's is often half the real one, or less."]}, "run_times": {"this_property": ["The learned potential PET-OMat, first guess at the structure, which DFT may not use (13 atoms): 13 s on 4 vCPUs (Intel Xeon).", "The learned potential PET-OMat, screening and relaxations of candidate slabs, 3 runs (at most 96 atoms): from 60 s (1 face) to 3.2 min (8 faces) on 16 vCPUs, summing to 6.0 min.", "r²SCAN relaxation in a fixed cell, 2 runs (26 atoms, 16 k-points, spin-polarised, cell with vacuum): 3.4 min (8 steps) and 3.8 min (7 steps) on 4 vCPUs (AMD EPYC 9R45).", "r²SCAN relaxation in a fixed cell, 5 runs (spin-polarised, cell with vacuum): from 81 s (26 atoms, 25 k-points, 4 steps) to 12 min (78 atoms, 8 k-points, 9 steps) on 16 vCPUs (AMD EPYC), summing to 24 min.", "r²SCAN single point, 4 runs (spin-polarised): from 67 s (13 atoms, 112 k-points) to 3.0 min (13 atoms, 132 k-points) on 4 vCPUs, summing to 6.7 min.", "r²SCAN single point, 11 runs (spin-polarised): from 26 s (26 atoms, 9 k-points, cell with vacuum) to 7.1 min (78 atoms, 12 k-points, cell with vacuum) on 16 vCPUs (AMD EPYC), summing to 30 min.", "r²SCAN single point (26 atoms, 64 k-points, spin-polarised, cell with vacuum): 6 s on one H100 GPU.", "r²SCAN single point, 2 runs (78 atoms, 40 k-points, spin-polarised, cell with vacuum): 6.7 to 10 min each on 32 vCPUs (AMD EPYC).", "r²SCAN single point with band energies, 2 runs (39 atoms, bands at 13 k-points, spin-polarised, cell with vacuum): 1.9 min (16 k-points) and 4.0 min (64 k-points) on 16 vCPUs (AMD EPYC).", "r²SCAN single point with band energies, 2 runs (13 atoms, bands at 1 k-point, spin-polarised): 20 s (3×3×3 k-mesh) and 32 s (4×4×4 k-mesh) on 4 vCPUs (AMD EPYC).", "r²SCAN single point with band energies (78 atoms, 40 k-points, bands at 17 k-points, spin-polarised, cell with vacuum): 9.1 min on 32 vCPUs (AMD EPYC).", "HSE06 single point with band energies, 2 runs (13 atoms, 3×3×3 k-mesh, spin-polarised): 91 s (bands at 4 k-points) and 3.0 min (bands at 5 k-points) on 16 vCPUs.", "PBEsol+U single point, 2 runs (13 atoms, 2×2×2 k-mesh, spin-polarised): 4 to 8 s each on 4 vCPUs.", "PBEsol+U search for the lowest filling of the orbitals (13 atoms, 2×2×2 k-mesh, spin-polarised, light settings): 89 s on 4 vCPUs (AMD EPYC 9R45).", "HSE06 single point with band energies (13 atoms, 3×3×3 k-mesh, bands at 4 k-points, spin-polarised): 3.3 min on 16 vCPUs (AMD EPYC).", "HSE06 single point, 2 runs (26 atoms, 9 k-points, spin-polarised, cell with vacuum): 33 to 95 min each on 16 vCPUs (AMD EPYC).", "r²SCAN relaxation in a fixed cell (78 atoms, 15 k-points, spin-polarised, cell with vacuum, 4 steps): 3.1 h on 16 vCPUs (AMD EPYC).", "HSE06 single point, unfinished (52 atoms, 6 k-points, spin-polarised, cell with vacuum): 5.0 h on 32 vCPUs (AMD EPYC).", "Together these used 278 vCPU-hours and 6 s of an H100.", "These runs were for 3 cuts of its faces together."]}}